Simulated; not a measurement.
{"formula": "Sr5Au2Ga", "space_group": "I4/mcm", "property": "Mössbauer parameters", "of": {"nucleus": "197Au"}, "method": {"name": "r²SCAN", "program": "dft", "known_error": "Those of linear gold(I) were 11 to 38% too small, and those of square-planar gold(III) up to 1.9 mm/s off, most of all where the measured one is near zero. These runs use the DFT code's usual PAW data, as the ground state did."}, "notes": ["The hyperfine field rests on the calculated magnetic order, leaves out its orbital and dipolar parts, which can be as large, and isn't given as a value. It has hardly been tested at this nucleus, and may be several times off.", "Spin–orbit coupling is left out, which can move the gradients at and beside Au. In our tests it moved some heavy elements' by next to nothing, and Bi's in Bi₂Se₃ by over half.", "The gradients are those of the magnetic state, whose order, uneven filling of the orbitals or slight distortion can give a site a gradient or an asymmetry that the structure's symmetry forbids.", "The line was fitted to shifts from −1.47 to +2.45 mm/s, so one outside that range may be further off."], "caution": "The crystal's structure or ground state is in some doubt; see the notes after the results.", "values": {"sites": {"Au": {"isomer_shift_mm_per_s": null, "quadrupole_splitting_mm_per_s": -1.57, "Vzz_1e21_V_per_m2": -14.1, "asymmetry": 0.56, "Vzz_axis": "at right angles to c (towards a neighbouring Au)", "contact_hyperfine_field_T": null}}}, "structure": {"cell": {"a": 8.389, "c": 15.484}, "sites": [["Sr", "4c", 0, 0, 0], ["Sr", "16l", 0.1718, 0.6718, 0.1419], ["Au", "8h", 0.3764, 0.8764, 0], ["Ga", "4a", 0, 0, 0.25]], "relaxed_in": "r²SCAN", "starting_structure": "a calculated one from the Alexandria database"}, "ground_state": {"method": "r²SCAN", "program": "dft", "energy_above_hull_meV_per_atom": 12, "magnetic_order": "ferromagnetic", "kind_of_order_is_decided_in_this_method": false}, "notes_on_the_results": {"notes": ["The parameters are for atoms at rest. Velocities are for the γ ray of 77.3 keV. The splitting has the sign of eQVzz, for the ground level's tabulated quadrupole moment Q of +547 mb (Stone, IAEA, INDC(NDS)-0833, 2021).", "At Au the isomer shift comes out as +6.80 mm/s.", "At Au the calculation gives a contact hyperfine field of +5.1 T, counted as positive along the crystal's net spin moment.", "The isomer shift is against a source in Pt, from the density at the nucleus by a straight line that is fitted to the measured shifts of 12 sites. It misses those by nearly a fifth of their range, so the shift isn't given as a value.", "The remaining notes are on the crystal's structure and ground state.", "The magnetic order is undecided, since a rougher run with opposed spins, which are slight within the atomic spheres, ended near or below parallel spins and wasn't followed up. DFT often gives a metal weak moments that the real one lacks, so this one's may not be real."]}, "run_times": {"this_property": ["r²SCAN single point with electric field gradients (16 atoms, 432 k-points, spin-polarised): 76 s on 16 vCPUs (AMD EPYC).", "r²SCAN single point with electric field gradients on a coarser k-mesh as a check (16 atoms, 200 k-points, spin-polarised): 3.0 min on 4 vCPUs (Intel Xeon).", "Together these used 32 vCPU-minutes."]}}